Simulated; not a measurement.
{"material": "amorphous SiO₂/largely crystalline HfO₂ with an oxide layer of Pa", "family": "dipole layers between amorphous silica and largely crystalline hafnia", "design": {"dopant": "Pa", "codopant": null, "share": 50}, "added_cations_1e14_per_cm2": {"Pa": 7.26}, "method": "Learned potentials made this structure. NEP89 quenched the two films, and PET-MAD relaxed them, and then, with every mass set to 25 u, melted the middle of the stack at 5000 K, held it at 3200 K for 4.5 ps, cooled it to 1400 K in 9 ps and then to 100 K, and relaxed it. r²SCAN at 500 eV (PAW, Γ point, dipole correction) then relaxed it for up to 12 steps, towards 0.12 eV/Å. Atoms tagged 0 stayed where the potentials put them, and those tagged 2 moved as one body. The undoped stacks' and crystalline oxides' values were calculated beforehand in the DFT code, with the same PAW files. A threshold shift is the vacuum step of a blank, which is the same stack with a layer of HfO₂, less this stack's.", "check_against_measurements": "This method missed its check: for six elements, differences between mean shifts were 0.32 V off, where 0.25 was allowed and predicting no change gives 0.44. That supports a large change's direction, and not its size. The other quantities are unchecked. No measured shift was compared for Pa.", "limits": "There is no silicon channel, gate metal or fixed charge, and the layer was put at the interface by hand. The potentials have no explicit long-range electrostatics. PET-MAD's energies favour large dipoles more than r²SCAN's do, so it probably exaggerates differences between layers. The slab's free faces can set its gap. The melt's height is fixed by an assumed volume for each oxide, which the added thickness mostly repeats.", "note": "This is one small glass. Its step scatters from glass to glass by 0.6 to 1.2 V, depending on the layer, so only the mean of many is a prediction. A state's shares are as the DFT code divides it among the atoms, and another division would give other shares.", "zero_of_the_shifts": "The blank only adds HfO₂ to HfO₂, which should shift nothing, yet its vacuum step lies 0.26 ± 0.05 V from that of the stack with no layer, for an unknown cause. So the zero of these shifts is unsure by about that much, and those from the blank were mostly more negative than the measured ones.", "threshold_shift_of_all_cells_V": {"mean": -0.263, "standard_error": 0.056, "cells": 127, "mean_from_the_stack_with_no_layer": 0.001}, "r2SCAN": {"vacuum_step_hafnia_less_silica_eV": -2.062, "slab_gap_eV": 2.443, "highest_filled_state_shares": {"Si": 0.03, "O": 0.93, "Hf": 0.0, "Pa": 0.04}, "lowest_empty_state_shares": {"Si": 0.0, "O": 0.09, "Hf": 0.01, "Pa": 0.91}, "threshold_shift_V": 0.209, "largest_force_left_eV_per_angstrom": 0.108, "dopants": {"Pa": {"effective_coordination_number": 5.51, "oxygen_bond_angstrom": 2.186, "share_of_its_oxygens_on_Si": 0.43, "share_of_its_oxygens_on_Hf": 0.51}}, "Si_O_Si_bridges": 38, "oxygens_on_one_Si": 20, "O_O_bonds": 0}, "structure_from_the_learned_potentials": {"cell_angstrom": [10.5, 10.5, 30.0], "elements": "Si Si Si O O O O O Si O O O O O O O O O Si O Si O O O Si O O O O O Si O Si O O Si Si O Si Si Si O O O Si O O O Si O O Si O Si Si O O O O O O O O Si O O O Si Si O Si Si Hf O O Hf Hf O Hf O O O O O O Hf O Hf O Hf Hf O O Hf Hf O O O O Hf O O Hf O O O O Hf Hf Hf O Hf O O O O O Hf O O O O O Hf O Hf Hf O Hf O O O Hf O Hf O O O O O Hf O O O O O Pa O O O O O O O O O O Pa Pa O O O O O O O Pa Pa Pa Pa O Pa", "tags": "1010001100100101101101001010101101011000111101100110110100011001010110001221222122211212222212121222111211211122111121211121212211112222212111211111111111111111111111111111", "positions_angstrom": [[4.4, 9.598, 13.386], [5.356, 6.507, 6.093], [5.544, 1.588, 9.404], [4.18, 5.397, 5.932], [1.628, 4.806, 5.86], [1.114, 8.47, 8.027], [5.011, 2.363, 10.704], [8.132, 1.099, 18.705], [8.049, 5.33, 6.304], [6.78, 2.412, 8.757], [1.474, 0.583, 12.541], [6.089, 2.103, 6.241], [2.906, 4.525, 8.156], [6.518, 3.157, 16.641], [0.042, 10.028, 6.228], [2.451, 9.118, 17.523], [2.645, 5.119, 13.034], [6.75, 5.894, 5.499], [2.897, 5.604, 9.439], [4.649, 8.251, 12.565], [1.043, 8.726, 6.435], [5.476, 7.875, 10.035], [2.514, 9.02, 5.875], [9.442, 9.755, 8.561], [0.94, 0.926, 9.688], [4.476, 9.098, 7.779], [2.087, 6.91, 15.421], [7.927, 3.803, 6.813], [0.075, 1.777, 10.751], [8.487, 1.21, 7.01], [8.155, 3.997, 10.726], [10.118, 1.254, 16.968], [0.017, 8.71, 9.185], [9.175, 4.8, 9.75], [3.513, 2.834, 6.219], [0.018, 1.292, 12.32], [9.079, 5.296, 13.425], [0.571, 7.324, 5.774], [4.574, 1.642, 6.592], [4.758, 7.742, 8.613], [2.808, 1.157, 11.783], [8.155, 2.387, 10.928], [6.207, 0.214, 9.965], [10.315, 2.524, 13.327], [0.358, 5.767, 6.213], [1.691, 5.865, 10.589], [0.774, 9.807, 10.123], [5.62, 6.753, 7.675], [9.351, 6.058, 8.739], [0.771, 9.126, 14.851], [8.223, 4.637, 12.238], [4.083, 9.208, 6.198], [4.053, 5.06, 10.396], [1.536, 6.006, 12.245], [9.804, 0.37, 7.432], [9.733, 7.381, 9.623], [4.896, 7.964, 5.474], [0.142, 5.61, 7.834], [4.504, 1.344, 8.197], [7.094, 8.83, 11.838], [0.05, 5.586, 12.807], [0.369, 1.413, 8.137], [4.37, 0.25, 5.774], [4.574, 5.122, 17.591], [9.456, 5.36, 5.478], [1.732, 7.543, 12.809], [3.315, 7.041, 8.779], [1.919, 8.1, 14.325], [5.869, 7.77, 11.613], [8.207, 6.273, 7.625], [3.06, 4.377, 6.533], [7.349, 2.369, 7.221], [6.328, 2.317, 18.418], [9.927, 5.35, 24.47], [6.43, 8.156, 24.526], [6.597, 7.682, 19.079], [1.18, 9.308, 24.094], [9.929, 0.099, 24.471], [8.178, 4.057, 24.099], [6.442, 0.496, 16.965], [1.179, 7.838, 22.704], [1.177, 5.313, 22.512], [2.928, 5.35, 24.466], [8.324, 6.279, 18.664], [6.435, 1.23, 20.803], [2.929, 1.474, 22.996], [10.05, 3.937, 20.393], [8.181, 9.306, 24.099], [6.426, 2.907, 24.526], [6.428, 1.47, 23.001], [1.178, 4.058, 24.094], [8.176, 2.586, 22.713], [2.715, 3.856, 20.771], [2.93, 6.724, 22.996], [8.009, 10.498, 20.46], [4.687, 0.063, 22.513], [5.978, 5.93, 17.495], [2.93, 8.16, 24.521], [4.684, 5.314, 22.514], [4.679, 4.057, 24.096], [2.678, 6.643, 20.848], [3.016, 9.32, 20.632], [1.343, 0.022, 20.443], [8.179, 7.837, 22.71], [9.906, 6.5, 20.753], [6.692, 4.465, 10.238], [8.178, 5.31, 22.516], [1.696, 5.582, 16.838], [3.047, 2.659, 19.318], [8.262, 5.188, 20.417], [4.681, 7.838, 22.708], [9.926, 1.471, 22.999], [7.539, 8.026, 16.866], [3.941, 1.782, 15.43], [3.62, 4.625, 16.329], [6.66, 6.462, 20.67], [8.178, 0.061, 22.516], [1.318, 5.18, 20.391], [6.428, 5.348, 24.473], [9.319, 3.746, 17.18], [5.027, 3.851, 14.065], [4.698, 3.789, 18.567], [1.177, 0.063, 22.512], [9.997, 2.631, 15.302], [9.932, 8.159, 24.522], [4.753, 10.295, 20.369], [4.682, 9.308, 24.097], [1.176, 2.586, 22.705], [9.959, 7.619, 18.612], [2.999, 1.269, 20.893], [4.61, 1.225, 18.888], [7.598, 3.567, 19.426], [6.43, 6.721, 23.0], [4.679, 2.588, 22.707], [9.928, 6.722, 22.998], [6.429, 0.098, 24.475], [2.93, 0.1, 24.465], [9.309, 0.223, 12.504], [2.927, 2.91, 24.52], [0.765, 8.818, 19.642], [2.799, 7.841, 19.239], [8.369, 8.922, 19.152], [9.929, 2.909, 24.523], [9.94, 0.951, 20.73], [4.762, 8.498, 18.968], [6.454, 9.185, 20.61], [6.065, 1.779, 15.003], [8.4, 6.542, 14.284], [3.451, 6.175, 18.126], [1.335, 1.555, 15.179], [2.486, 1.207, 10.162], [4.007, 0.187, 12.241], [10.085, 6.444, 16.76], [6.015, 6.245, 12.131], [5.707, 10.229, 14.112], [3.071, 2.607, 12.451], [8.901, 4.272, 14.717], [8.34, 10.142, 16.788], [9.95, 2.594, 18.742], [1.506, 1.256, 18.794], [1.5, 3.91, 18.474], [3.2, 9.194, 14.444], [8.332, 1.222, 15.183], [10.129, 9.178, 17.222], [1.067, 4.097, 15.601], [1.149, 6.479, 18.693], [7.371, 0.476, 11.711], [5.316, 4.244, 11.807], [1.61, 10.435, 16.336], [2.954, 3.465, 14.439], [6.608, 2.088, 13.01], [8.121, 5.9, 16.309]]}, "structure_after_r2SCAN": {"cell_angstrom": [10.5, 10.5, 30.0], "elements": "Si Si Si O O O O O Si O O O O O O O O O Si O Si O O O Si O O O O O Si O Si O O Si Si O Si Si Si O O O Si O O O Si O O Si O Si Si O O O O O O O O Si O O O Si Si O Si Si Hf O O Hf Hf O Hf O O O O O O Hf O Hf O Hf Hf O O Hf Hf O O O O Hf O O Hf O O O O Hf Hf Hf O Hf O O O O O Hf O O O O O Hf O Hf Hf O Hf O O O Hf O Hf O O O O O Hf O O O O O Pa O O O O O O O O O O Pa Pa O O O O O O O Pa Pa Pa Pa O Pa", "tags": "1010001100100101101101001010101101011000111101100110110100011001010110001221222122211212222212121222111211211122111121211121212211112222212111211111111111111111111111111111", "positions_angstrom": [[4.362, 9.757, 13.25], [5.356, 6.507, 6.093], [5.55, 1.586, 9.389], [4.18, 5.397, 5.932], [1.628, 4.806, 5.86], [1.114, 8.47, 8.027], [5.024, 2.349, 10.699], [8.206, 1.595, 18.539], [8.049, 5.33, 6.304], [6.78, 2.412, 8.757], [1.383, 0.841, 12.49], [6.089, 2.103, 6.241], [2.906, 4.525, 8.156], [6.484, 3.361, 16.53], [0.042, 10.028, 6.228], [2.582, 9.574, 17.353], [2.469, 5.247, 13.008], [6.75, 5.894, 5.499], [2.87, 5.614, 9.424], [4.625, 8.351, 12.558], [1.043, 8.726, 6.435], [5.464, 7.918, 10.037], [2.514, 9.02, 5.875], [9.442, 9.755, 8.561], [0.884, 0.947, 9.663], [4.476, 9.098, 7.779], [2.052, 7.217, 15.281], [7.927, 3.803, 6.813], [-0.047, 1.823, 10.651], [8.487, 1.21, 7.01], [8.1, 4.051, 10.712], [10.186, 1.698, 16.846], [0.017, 8.71, 9.185], [9.145, 4.791, 9.731], [3.513, 2.834, 6.219], [-0.109, 1.465, 12.236], [8.971, 5.608, 13.294], [0.571, 7.324, 5.774], [4.574, 1.642, 6.592], [4.758, 7.742, 8.613], [2.735, 1.33, 11.702], [8.074, 2.453, 10.998], [6.245, 0.242, 10.002], [10.141, 2.759, 13.17], [0.358, 5.767, 6.213], [1.643, 5.979, 10.532], [0.774, 9.831, 10.122], [5.62, 6.753, 7.675], [9.351, 6.058, 8.739], [0.803, 9.481, 14.717], [8.146, 4.795, 12.183], [4.083, 9.208, 6.198], [3.952, 5.019, 10.452], [1.457, 6.202, 12.165], [9.804, 0.37, 7.432], [9.724, 7.382, 9.63], [4.896, 7.964, 5.474], [0.142, 5.61, 7.834], [4.504, 1.344, 8.197], [7.044, 8.913, 11.868], [-0.069, 5.888, 12.667], [0.369, 1.413, 8.137], [4.37, 0.25, 5.774], [4.568, 5.471, 17.287], [9.456, 5.36, 5.478], [1.707, 7.752, 12.693], [3.315, 7.041, 8.779], [1.871, 8.386, 14.183], [5.846, 7.822, 11.616], [8.207, 6.273, 7.625], [3.06, 4.377, 6.533], [7.349, 2.369, 7.221], [6.401, 2.794, 18.405], [10.032, 5.869, 24.314], [6.535, 8.676, 24.37], [6.744, 8.259, 19.057], [1.285, 9.827, 23.939], [10.034, 0.619, 24.315], [8.282, 4.576, 23.943], [6.465, 0.697, 16.842], [1.284, 8.357, 22.548], [1.282, 5.832, 22.356], [3.032, 5.869, 24.31], [8.329, 6.767, 18.554], [6.538, 1.761, 20.634], [3.034, 1.993, 22.84], [10.109, 4.454, 20.19], [8.285, 9.826, 23.943], [6.53, 3.426, 24.37], [6.532, 1.99, 22.845], [1.283, 4.577, 23.938], [8.281, 3.105, 22.557], [2.784, 4.333, 20.605], [3.034, 7.243, 22.84], [8.13, 11.044, 20.32], [4.792, 0.582, 22.357], [6.013, 6.081, 16.881], [3.034, 8.679, 24.365], [4.789, 5.833, 22.358], [4.784, 4.577, 23.94], [2.779, 7.124, 20.663], [3.104, 9.795, 20.426], [1.437, 0.475, 20.287], [8.284, 8.356, 22.554], [10.006, 7.013, 20.587], [6.619, 4.493, 10.245], [8.282, 5.83, 22.36], [1.654, 5.931, 16.696], [3.114, 3.129, 19.17], [8.348, 5.674, 20.287], [4.786, 8.357, 22.552], [10.031, 1.991, 22.843], [7.605, 8.428, 16.823], [3.696, 1.804, 15.495], [3.488, 4.865, 16.192], [6.758, 6.993, 20.59], [8.283, 0.58, 22.36], [1.396, 5.674, 20.246], [6.533, 5.867, 24.317], [9.262, 4.168, 17.091], [4.834, 3.861, 14.114], [4.749, 4.26, 18.404], [1.282, 0.582, 22.356], [9.861, 2.956, 15.146], [10.036, 8.678, 24.366], [4.826, 10.781, 20.247], [4.787, 9.827, 23.941], [1.281, 3.106, 22.549], [10.048, 8.078, 18.474], [3.093, 1.743, 20.742], [4.692, 1.699, 18.778], [7.597, 4.091, 19.354], [6.535, 7.24, 22.844], [4.784, 3.107, 22.551], [10.033, 7.242, 22.842], [6.534, 0.617, 24.319], [3.035, 0.619, 24.309], [9.21, 0.368, 12.478], [3.031, 3.429, 24.364], [0.86, 9.284, 19.476], [2.925, 8.293, 19.027], [8.509, 9.446, 19.058], [10.034, 3.428, 24.368], [10.037, 1.472, 20.562], [4.891, 8.957, 18.859], [6.573, 9.731, 20.504], [5.908, 2.007, 14.996], [8.309, 6.87, 14.123], [3.577, 6.635, 17.846], [1.222, 1.919, 14.93], [2.404, 1.353, 10.103], [3.867, 0.247, 12.076], [10.096, 6.823, 16.659], [5.921, 6.284, 12.117], [5.662, 10.494, 13.901], [3.098, 2.755, 12.389], [8.849, 4.644, 14.638], [8.398, 10.534, 16.715], [10.074, 3.045, 18.572], [1.573, 1.74, 18.666], [1.53, 4.362, 18.336], [3.19, 9.437, 14.348], [8.251, 1.555, 15.116], [10.207, 9.605, 17.073], [0.979, 4.414, 15.486], [1.258, 6.949, 18.519], [7.229, 0.586, 11.806], [5.281, 4.243, 11.802], [1.786, 10.847, 16.095], [2.749, 3.611, 14.38], [6.504, 2.336, 13.036], [8.127, 6.296, 16.206]]}, "run_times": ["melt and quench of 2 cells with the learned potential PET-MAD, 64 runs (172 atoms): 2,159 to 5,336 s each on 4 vCPUs (AMD EPYC, Intel Xeon).", "r²SCAN relaxation, 128 runs (172 atoms): 265 to 5,356 s each on 16 vCPUs (AMD EPYC, Intel Xeon).", "HSE06 single point, 4 runs (172 atoms): 489 to 1,378 s each on 16 vCPUs (AMD EPYC, Intel Xeon)."]}